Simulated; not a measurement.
{"formula": "HgP2", "space_group": "P-3m1", "property": "electronic permittivity and Born charges", "method": {"name": "HSE06 perturbation theory, with the ions held, on the structure from r²SCAN+rVV10", "program": "dft", "known_error": "In our tests of HSE06 on 19 crystals without moments, the electronic permittivity was typically 2% from the measured one, and at worst 35% too low."}, "notes": ["The indices and the reflectance, at normal incidence, hold well below the gap and above the vibrations, and the polarisability is by Clausius and Mossotti's relation. A single permittivity is a mean over directions, and the single index and the reflectance follow from the mean electronic permittivity. The principal indices are listed lowest first, and the birefringence is their spread.", "Tensors have x along a and y in the plane of a and b, and a Born tensor is that of the atom at its site's listed position, with a row for each direction of the field.", "The structure's stability wasn't tested in HSE06.", "The values leave out spin–orbit coupling."], "caution": "Some of these results are doubtful; see the notes after them.", "values": {"electronic_permittivity": 19.6, "refractive_index": 4.43, "principal_refractive_indices": [3.508, 4.823, 4.823], "birefringence": 1.315, "reflectance_below_the_gap": 0.399, "electronic_polarisability_Å3_per_formula_unit": 14.1, "electronic_permittivity_tensor": [[23.3, 0, 0], [0, 23.3, 0], [0, 0, 12.3]], "born_charges_e": [{"site": "Hg", "mean": -0.1, "tensor": [[0.07, 0, 0], [0, 0.07, 0], [0, 0, -0.45]]}, {"site": "P", "mean": 0.05, "tensor": [[-0.03, 0, 0], [0, -0.03, 0], [0, 0, 0.22]]}]}, "structure": {"cell": {"a": 3.263, "c": 7.433}, "sites": [["Hg", "1a", 0, 0, 0], ["P", "2d", "1/3", "2/3", 0.4174]], "relaxed_in": "r²SCAN+rVV10", "starting_structure": "a calculated one from the Alexandria database"}, "ground_state": {"method": "r²SCAN+rVV10", "program": "dft", "energy_above_hull_meV_per_atom": 43, "magnetic_order": "none"}, "notes_on_the_results": {"notes": ["The field's first k-mesh was too coarse, so HSE06's response is from a finer one. The DFT code puts the error of ε∞ from its k-points at 0.47, or 2.4% of its mean, which is within the 5% that we allow.", "Where the gap without exact exchange is narrow or closed, as it is here, HSE06's electronic permittivity can be far off.", "The remaining notes are on the crystal's structure and ground state.", "Another structure of this formula, one built by analogy with a form of CdP₂, in space group Pna2_1, lies 39 meV per atom below the crystal.", "In r²SCAN+rVV10, a gap as narrow as this crystal's is often half the real one, or less."]}, "run_times": {"this_property": ["HSE06 single point (3 atoms, 144 k-points): 12 s on 16 vCPUs (AMD EPYC).", "HSE06 DFPT permittivity and Born charges with their ground state (3 atoms, 144 k-points): 80 s on 16 vCPUs (AMD EPYC).", "HSE06 DFPT permittivity and Born charges with their ground state (3 atoms, 540 k-points, 3,584-point k-mesh for the field's response in a reduced basis, 32-point k-mesh for the exact exchange in that response): 6.0 min on 32 vCPUs (AMD EPYC).", "Together these used 3.6 vCPU-hours."]}}